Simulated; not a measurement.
{"formula": "K3In2RhO6", "space_group": "C2/m", "property": "effective masses", "method": {"name": "r²SCAN without spin–orbit coupling or phonons, as the bare bands' conductivity masses, averaged over each edge's carriers at 300 K", "program": "The DFT code and BoltzTraP2 26.3.1"}, "notes": ["A carrier's mass is the harmonic mean over directions.", "The distance to the next band is the least at one k-point, among the states within 0.1 eV of the edge.", "Spin–orbit coupling on its heavy atoms can change the masses markedly.", "Coordinates of k are in the reciprocal axes of the conventional cell.", "The remaining notes are on the crystal's structure and ground state.", "The gap of an oxide of Zn, Cd, In or tetravalent Sn in r²SCAN is often half the real one."], "caution": "Some of these results are doubtful; see the notes after them.", "structure": {"cell": {"a": 5.66, "b": 9.802, "c": 6.278, "beta": 107.47}, "sites": [["K", "2a", 0, 0, 0], ["K", "4g", 0, 0.3356, 0], ["In", "4h", 0, 0.1668, 0.5], ["Rh", "2d", 0, 0.5, 0.5], ["O", "4i", 0.241, 0, 0.6808], ["O", "8j", 0.22, 0.3404, 0.6814]], "relaxed_in": "r²SCAN", "starting_structure": "a calculated one from the Alexandria database"}, "values": {"electron_mass_mₑ": 0.44, "electron_masses_by_direction_mₑ": {"along b": 0.41, "at 8° from a": 0.43, "at 8° from the normal to the ab plane": 0.47}, "electron_density_of_states_mass_mₑ": 0.43, "effective_density_of_conduction_states_at_300_K_per_cm3": 7e+18, "conduction_bottom_at": "Γ", "distance_to_the_next_conduction_band_eV": 0.51, "hole_mass_mₑ": 6.8, "hole_masses_by_direction_mₑ": {"along b": 5.0, "at 6° from the normal to the bc plane": 6.0, "at 6° from c": 13}, "hole_density_of_states_mass_mₑ": 9.7, "effective_density_of_valence_states_at_300_K_per_cm3": 7.6e+20, "valence_top_at": "zone-boundary point k = (0, 1, 0.5)", "distance_to_the_next_valence_band_eV": 0.0}, "ground_state": {"method": "r²SCAN", "program": "dft", "energy_above_hull_meV_per_atom": 13, "magnetic_order": "none"}, "notes_on_the_results": {"on_the_method": {"known_error": "We have no test on bands as narrow as its holes', whose masses depend strongly on the functional, and whose real carriers often hop as small polarons."}}, "run_times": {"this_property": ["r²SCAN single point with band energies, 5 runs (12 atoms, 63 k-points): from 14 s to 40 s (both of those: bands at 320 k-points) on 16 vCPUs (Intel Xeon), summing to 1.8 min.", "BoltzTraP2, band interpolation and Boltzmann transport (12 atoms, 5 bands, 624 irreducible k-points): 9 s on 4 vCPUs (AMD EPYC).", "Together these used 30 vCPU-minutes."]}}